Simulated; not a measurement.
{"formula": "V2WO8", "space_group": "Cm", "property": "refractive index and optical absorption", "method": {"name": "r²SCAN by independent particles, moved to HSE06's gap, without excitons, local fields, phonons or spin–orbit coupling", "program": "dft", "known_error": "In our tests on 54 crystals with direct gaps over 1.2 eV, it missed the refractive index measured below the gap by 3% on average, while Abbe numbers were about a quarter too high, and absorption near the edge was often only half the measured."}, "notes": ["If p, d or f levels of W form a band edge, spin–orbit coupling mixes them, which can brighten a weak or forbidden transition, though not one that parity forbids, and can shrink the spread between polarisations.", "The onsets share the error of HSE06's gap. In our tests on 25 oxides of early transition metals to which it gave 2 to 4 eV, HSE06 missed the measured gap, mostly an edge of absorption, by 0.4 eV on average, and was usually too wide.", "Coordinates of k are in the reciprocal axes of the conventional cell.", "The remaining notes are on the crystal's structure and ground state.", "The gap in r²SCAN is typically 20 to 30% too narrow, by our tests."], "caution": "Some of these results are doubtful; see the notes after them.", "structure": {"cell": {"a": 18.97, "b": 3.665, "c": 4.106, "beta": 90.12}, "sites": [["V", "2a", 0, 0, 0], ["V", "2a", 0.3792, 0, 0.2065], ["W", "2a", 0.1899, 0, 0.0253], ["O", "2a", 0.0007, 0, 0.6157], ["O", "2a", 0.0908, 0, 0.0978], ["O", "2a", 0.1898, 0, 0.6051], ["O", "2a", 0.2884, 0, 0.1022], ["O", "2a", 0.3776, 0, 0.5907], ["O", "2a", 0.4807, 0, 0.0954], ["O", "2a", 0.6894, 0, 0.1147], ["O", "2a", 0.8981, 0, 0.1119]], "relaxed_in": "r²SCAN", "starting_structure": "a calculated one from the Alexandria database"}, "values": {"refractive_index_at_long_wavelengths": 2.28, "electronic_permittivity": 5.2, "refractive_index_at_589_nm": 2.4, "refractive_index_at_589_nm_by_polarisation": {"at 12° from c": 2.32, "along b": 2.38, "at 12° from a": 2.49}, "birefringence_at_long_wavelengths": 0.111, "birefringence_at_589_nm": 0.172, "abbe_number": 14, "onset_of_direct_absorption_at_1_per_μm_eV": 3.27, "onset_above_band_gap_eV": 0.6, "onset_of_direct_absorption_at_10_per_μm_eV": 3.71, "direct_absorption_at_589_nm_per_μm": 0, "efficiency_of_an_ideal_solar_cell_0.5_μm_thick_by_direct_absorption_percent": 2.3}, "ground_state": {"method": "r²SCAN", "program": "dft", "energy_above_hull_meV_per_atom": 23, "magnetic_order": "none"}, "notes_on_the_results": {"notes": ["Every transition is moved up by 1.06 eV, which makes the least direct gap 3.00 eV, as in HSE06. The band gap in HSE06 is 2.67 eV, and without phonons nothing is absorbed between the two.", "The transition across r²SCAN's least direct gap, at the zone-boundary point k = (1, 0, −0.5), is forbidden or nearly so: its Kane energy 2|p|²/m is under 0.01 eV. The first transition at that point whose mean Kane energy is 1 eV or more lies 1.57 eV higher.", "Some polarisation reaches 1 per μm at 3.16 eV, and at 3.83 eV all of them do, a spread of 0.67 eV.", "Up to 10 eV, the mean ε₂, smoothed, has peaks of 5.7 at 4.4 eV, 6.7 at 5.4 eV and 7.5 at 6.6 eV.", "Sunlight (AM1.5G) offers 4.3 mA/cm² above the band gap of 2.67 eV, of which a film 500 nm thick on a mirror, with no reflection at its front, absorbs 1.1. With only the radiative loss of a perfect absorber with that gap, a film's efficiency would be 2.3%. That counts only direct absorption. With so indirect a gap a real film also absorbs with a phonon's help, as silicon does, and could be far more efficient."]}, "run_times": {"this_property": ["HSE06 single point with band energies (11 atoms, 64 k-points, bands at 5 k-points): 94 s on 16 vCPUs (Intel Xeon).", "r²SCAN single point with independent-particle optics, 2 runs (11 atoms, 144 k-points): 28 s (1 k-point for the optics, 31 empty bands) and 3.0 min (47 empty bands) on 4 vCPUs (AMD EPYC).", "Together these used 39 vCPU-minutes."]}}